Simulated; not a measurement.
{"formula": "Zr8C5N3", "space_group": "R-3m", "property": "optical response and colour of a metal", "method": {"name": "r²SCAN", "program": "dft", "known_error": "In our tests on 21 metals, its reflectance near 633 nm missed the measured one by 4 percentage points in the median, but by 19 to 28 in copper, TiN and AuAl₂, and in an earlier test by 38 in VN."}, "notes": ["The spectrum is that of independent particles, without local fields or spin–orbit coupling. The free electrons' damping isn't calculated, but taken as 0.1 eV. The transitions between bands are smeared by 0.1 eV, and their lifetimes, which would smooth peaks and dips, are left out.", "A reflectance is a flat surface's at normal incidence, and the colour is that of its mirror reflection in daylight. They and ε are means over polarisations. The film is free-standing and has that mean ε, and the sunlight is AM1.5G. The sphere is far smaller than the wavelength, and a value for a range is a mean over photon energy. The dip is the lowest clear local minimum from 390 to 750 nm, and its place is only rough.", "The lowest plasmon is taken as the first energy at which ε₁ rises through zero with an ε₂ under 2, or under 5 if that zero is sharp. The strongest peak of energy loss can lie far higher. Over 8 eV ε₁ often grazes zero, so the plasmon can be many eV wide, and another zero could have counted. Its energy hasn't been tested against measurement."], "structure": {"cell": {"a": 6.599, "c": 16.167}, "sites": [["Zr", "6c", 0, 0, 0.2489], ["Zr", "18h", 0.1663, 0.8337, 0.0837], ["C", "3a", 0, 0, 0], ["C", "3b", 0, 0, 0.5], ["C", "9d", 0.5, 0, 0.5], ["N", "9e", 0.5, 0, 0]], "relaxed_in": "r²SCAN", "starting_structure": "a guess, made by putting other elements into another crystal's structure, and relaxing or resizing it with learned potentials"}, "values": {"unscreened_plasma_energy_of_free_electrons_eV": 5.66, "least_unscreened_plasma_energy_over_polarisations_eV": 5.6, "polarisation_of_plasmon_and_onset": "none, as they are those of the mean ε", "lowest_plasmon_eV": 15.47, "interband_onset_eV": null, "reflectance_percent": {"450 nm": 34, "550 nm": 25, "633 nm": 21, "650 nm": 22}, "permittivity_at_633_nm": {"ε1": 2.7, "ε2": 4.3}, "dip_in_reflectance": {"wavelength_nm": 620, "reflectance_percent": 21}, "interband_ε2": {"0.5 eV": 9.3, "0.75 eV": 3.6, "1 eV": 4.1, "1.25 eV": 3.1, "1.5 eV": 3.6, "2 eV": 3.9, "3 eV": 9.2, "5 eV": 10}, "colour_CIELAB": {"L*": 57, "a*": 0, "b*": -13, "C*": 13}, "sunlight_absorbed_by_an_opaque_piece_percent": 50, "daylight_through_a_10_nm_film_percent": 59, "width_of_hyperbolic_range_eV": 0.0, "absorption_of_a_small_sphere_in_water_um2_per_um3": {"400 to 700 nm": 14, "700 to 1350 nm": 17}, "mean_interband_ε2_from_800_to_2500_nm": 4.1}, "ground_state": {"method": "r²SCAN", "program": "dft", "energy_above_hull_meV_per_atom": 6, "magnetic_order": "none"}, "notes_on_the_results": {"notes": ["The free electrons' plasma energy is 5.66 eV (5.7 across c and 5.6 along c). The mean ε₁ first rises through zero at 1.74 eV, but with an ε₂ of 4.7 that is too damped to count as a plasmon. With such a loss a zero counts only if its width is under a fifth of its energy, and this one's width is 0.86 eV. The lowest zero that is sharp, or has little loss, is the plasmon at 15.47 eV.", "Up to 8 eV, the mean ε₂ of the transitions between bands has a local peak of 10 at 5.0 eV. It is already over 1 at 0.3 eV, the lowest energy that is looked at, so no onset is given. A clear window, in which it stays under 1 just above the plasmon, is looked for only where the plasmon lies under 5 eV.", "Between 0.5 and 5 eV, a small sphere of it in water absorbs with its most prominent peak at 1.52 eV, where its cross-section for each volume is 36 μm² per μm³ and ε is −3.5 + 4.5i for the polarisation that absorbs most. The sphere's plasmon needs ε₁ near −3.5 and a small ε₂.", "From 7.19 eV to 7.80 eV, ε₁ is negative for one polarisation and positive for another. But to count as hyperbolic it has to be larger in size than ε₂ in both, and no such range is 0.05 eV wide. Within that stretch it comes nearest at 7.44 eV, where ε is −0.37 + 7.8i across c and 0.28 + 7.8i along c."]}, "run_times": {"this_property": ["r²SCAN single point with independent-particle optics (16 atoms, 7×7×7 k-mesh, 105 empty bands): 39 min on 4 vCPUs (AMD EPYC)."]}}